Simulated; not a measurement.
{"formula": "GaSb", "space_group": "F-43m", "property": "phonon-limited carrier mobility", "of": {"carriers": "electrons"}, "method": {"name": "An attempt at the Boltzmann equation with all phonons and electron–phonon matrix elements in PBEsol at the structure given", "program": "ABINIT 10.8.3"}, "notes": ["The remaining notes are on the crystal's structure and ground state.", "Without spin–orbit coupling, a narrow gap in r²SCAN+rVV10 of a compound of Sb, Te, Hg or Tl can be too wide as well as too narrow.", "With spin–orbit coupling a gap in r²SCAN+rVV10 is usually too narrow, so it needn't be nearer the real one than the gap without."], "caution": "Some of these results are doubtful; see the notes after them.", "structure": {"cell": {"a": 6.104}, "sites": [["Ga", "4a", 0, 0, 0], ["Sb", "4c", 0.25, 0.25, 0.25]], "relaxed_in": "r²SCAN+rVV10", "starting_structure": "a calculated one from the Materials Project"}, "values": {"drift_mobility_300K_cm2_per_V_s": null}, "measured": ["The measured electron mass is 0.0412 mₑ (quoted by Buckeridge et al., arXiv:1907.13063, 2019).", "The measured static permittivity is 15.69 (quoted by Young and Frederikse, Journal of Physical and Chemical Reference Data, 1973).", "The measured electronic permittivity is 14.44, at 300 K (quoted by Skelton et al., arXiv:2005.00277, 2020).", "A static permittivity can change greatly with temperature where a phonon is soft."], "ground_state": {"method": "r²SCAN+rVV10", "program": "our DFT code", "energy_above_hull_meV_per_atom": 0, "magnetic_order": "none"}, "notes_on_the_results": {"notes": ["No value is given, since we calculate the scattering in PBEsol, in which this crystal's valence and conduction bands overlap or lie under 0.1 eV apart, or else meet once spin–orbit coupling is added."], "on_the_method": {"known_error": "It leaves out defects, dopants, polarons and two-phonon scattering, and our tests, in which ten mobilities came out 0.7 to 3.2 times those measured, had no run that failed a check, as this one did."}}, "run_times": {"this_property": ["ABINIT, PBEsol search for band valleys with its ground state (2 atoms): 42 s on 32 vCPUs (AMD EPYC)."]}}